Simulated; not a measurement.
{"formula": "SrMn2CrF8", "space_group": "Cmmm", "property": "relaxed structure and formation energy", "method": {"name": "r²SCAN+U (U = 1.7 eV on Mn and 1 eV on Cr)", "program": "dft", "known_error": "On oxides and halides with a U in our tests, it missed measured formation enthalpies by 0.03 eV per atom and volumes by 1% on average. Its competing phases and elements may have used one too. Put on one zero, their energies agreed within 0.13 meV per atom in nine of ten, but about one magnetic run in fifty ended in another state."}, "notes": ["A learned potential took the relaxation's first steps, and DFT finished it. No distortion of lower symmetry was looked for, except any that an order of spins or orbitals brings, so the crystal may be unstable against one.", "The hull is built from a list of measured and predicted phases of these elements, in the same method. Most of those were relaxed by a learned potential and then loosely by DFT, which in a few left the potential's cell as it was.", "The energies of the metals with a U, and of O₂, F₂ and Cl₂, each have a shift that is fitted to measured formation enthalpies.", "In our tests on fluorides of Cr and Co, the method favoured the metal's higher valence by about 0.2 eV per metal atom, which bears on the energy above the hull.", "A label such as F1 counts that element's sites, in the structure's order.", "The formation energy is relative to fcc Sr (ferromagnetic in r²SCAN, unlike the real metal; the moments lower that metal by about 8 meV per Sr atom), Mn's fitted energy, Cr's fitted energy and F₂'s fitted energy.", "Our list of phases has no other structure of this formula, so none was compared.", "Its gap is called direct or indirect in the zone of the magnetic cell, which is twice as large as the crystal's primitive cell and folds its bands.", "In our tests on five chlorides and bromides, the gap in r²SCAN with a U was up to 1.5 eV too narrow. We have tested no fluoride, whose gap may be several eV too narrow.", "r²SCAN+U can choose the wrong magnetic order, or give one to a crystal that really has none."], "caution": "Some of these results are doubtful; see the notes after them.", "values": {"formation_energy_eV_per_atom": -3.148, "energy_above_hull_meV_per_atom": 78, "band_gap_eV": 1.79, "gap_is_direct": false, "least_direct_gap_eV": 1.98, "density_g_per_cm3": 3.78, "volume_Å3_per_atom": 14.69, "magnetic_order": "antiferromagnetic", "kind_of_order_is_decided_in_this_method": true, "net_moment_μB_per_formula_unit": 0.0, "dimensions_of_bonding": 3, "is_polar": false, "nearest_neighbours_Å": {"Cr–F": 2.02, "Mn–F": 2.11, "Sr–F": 2.38}, "neighbours": {"Sr": "6 F (4 at 2.38 and 2 at 2.42 Å) [SrF₆ octahedron, angles 72 to 108°]", "Mn": "6 F (2 at 2.11, 2 at 2.12 and 2 at 2.20 Å) [MnF₆ octahedron, angles 71 to 104°]", "Cr": "6 F (4 at 2.02 and 2 at 2.33 Å) [CrF₆ octahedron, uneven bonds]", "F1": "2 Mn at 2.20 Å and 1 Sr at 2.42 Å", "F2": "2 Mn at 2.11 Å (100° apart) and 1 Cr at 2.33 Å", "F3": "1 Cr at 2.02 Å, 1 Mn at 2.12 Å (Cr–F–Mn 137°) and 1 Sr at 2.38 Å"}, "shortest_distances_of_other_pairs_Å": {"Mn–Mn": 3.22, "Sr–Cr": 3.4, "Mn–Cr": 3.86, "Sr–Mn": 3.94}, "lowest_mixture_of_other_formulas": [{"formula": "MnF2", "space_group": "P4_2/mnm", "share_of_atoms": 0.5, "formation_energy_eV_per_atom": -2.953, "structure_is_from": "the Materials Project"}, {"formula": "SrCrF4", "space_group": "I4/mcm", "share_of_atoms": 0.5, "formation_energy_eV_per_atom": -3.498, "structure_is_from": "the Materials Project"}], "energy_above_that_mixture_meV_per_atom": 78}, "structure": {"cell": {"a": 7.025, "b": 7.389, "c": 6.79}, "sites": [["Sr", "2a", 0, 0, 0], ["Mn", "4l", 0, 0.5, 0.2631], ["Cr", "2d", 0, 0, 0.5], ["F", "4i", 0, 0.327, 0], ["F", "4j", 0, 0.3159, 0.5], ["F", "8o", 0.1983, 0, 0.2843]], "relaxed_in": "r²SCAN+U (U = 1.7 eV on Mn and 1 eV on Cr)", "before_relaxation": {"source": "a calculated one from the Alexandria database", "space_group": "Cmmm", "cell": {"a": 7.133, "b": 7.461, "c": 6.876}, "sites": [["Sr", "2a", 0, 0, 0], ["Mn", "4l", 0, 0.5, 0.2625], ["Cr", "2d", 0, 0, 0.5], ["F", "4i", 0, 0.3265, 0], ["F", "4j", 0, 0.3145, 0.5], ["F", "8o", 0.199, 0, 0.2813]]}}, "notes_on_the_results": {"notes": ["Through its 6 F, Sr shares edges with 2 Cr, and corners with 8 Mn. Through its 6 F, Mn shares edges with 2 Mn, and corners with 4 Sr and 4 Cr. Through its 6 F, Cr shares edges with 2 Sr, and corners with 8 Mn.", "Occupations of the d shells' natural orbitals, out of 1 for each spin, with U = 1 eV on Cr and 1.7 eV on Mn: Mn, majority 1.00 × 3, 0.99 × 2 and minority 0.07 × 2, 0.02 × 3; Cr, majority 0.99 × 2, 0.98, 0.97, 0.15 and minority 0.12, 0.07, 0.05, 0.04, 0.03.", "The electrons with a U may settle in several states, and this is the lowest that a search found in this cell."]}, "run_times": {"relaxation_and_ground_state": ["The learned potential PET-OMat, first guess at the structure, which DFT may not use (12 atoms): 8 s on 4 vCPUs (AMD EPYC).", "r²SCAN+U single point, 16 runs (spin-polarised): from 11 s (12 atoms, 72 k-points, light settings) to 25 s (12 atoms, 216 k-points) on 4 vCPUs (AMD EPYC), summing to 3.9 min.", "r²SCAN+U single point, 7 runs (spin-polarised): from 8 s (24 atoms, 32 k-points, light settings) to 17 s (24 atoms, 128 k-points) on 16 vCPUs (AMD EPYC), summing to 80 s.", "r²SCAN+U search for the lowest filling of the orbitals, 2 runs (spin-polarised, light settings): 14 s (24 atoms, 8 k-points) and 15 s (12 atoms, 3×3×3 k-mesh) on 4 vCPUs (AMD EPYC).", "r²SCAN+U relaxation (12 atoms, 60 k-points, spin-polarised, 6 steps): 10 s on 16 vCPUs (AMD EPYC).", "r²SCAN+U single point with band energies, 2 runs (24 atoms, 128 k-points, spin-polarised): 16 s (bands at 9 k-points) and 22 s (bands at 38 k-points) on 16 vCPUs (AMD EPYC).", "Together these used 52 vCPU-minutes."]}}